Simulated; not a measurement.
{"step": "(CH3)3CNH2* → CH3C(CH2)(CH3)NH2* + H*", "covered_by": "CO*, 8 in the cell, or 7.9 a nm²", "face": "Rh(111)", "about": "Part of a network of reactions for the thermal atomic layer deposition of Rh on itself. The slab was cut from the crystal at rev-vdW-DF2's lattice (a = 3.811 Å), and is 6.6 Å thick, with its lowest 50% of atoms held. In rev-vdW-DF2's tests of this slab with Cl, CO and an adatom, a finer k-mesh than the energies' moved an energy of adsorption by up to 0.01 eV (0.6%), a wider cell (where the site was the same) by 0.04 eV (2.1%), and more held layers by 0.06 eV (3.0%), where the percentages are of those energies' mean size. The clean slab has no moment in rev-vdW-DF2, but r²SCAN+rVV10 has a magnetic state that is 3 meV an atom lower, which isn't used.", "method": "Plane-wave PAW DFT in our DFT code. rev-vdW-DF2 made the structures and vibrations, from starts that learned potentials proposed, and r²SCAN+rVV10, optB88-vdW and RPBE are single points on those structures. optB88-vdW is close kin to rev-vdW-DF2, so their agreement shows little. RPBE has no dispersion, so it binds large fragments too weakly, to the slab and to each other. A star marks what is adsorbed. Energies are electronic, with no zero-point energy unless they say so. PET-MAD ran with D3 dispersion. The slab is Rh64, with its lowest 32 atoms held, in a cell of 1.01 nm² by 25 Å, with a dipole correction. Its k-mesh is 2×2 shifted for structures and 3×3 shifted for energies, which are extrapolated from a Gaussian smearing of 0.2 eV. Each energy had a search for lower electronic states. rev-vdW-DF2's also tested for a magnet, and the other methods have spin only where it found one. In a bond or a structure the slab's atoms are marked (s) and the layer's (l), and z is from the slab's highest atom under the layer alone. Atoms count as bonded within 1.22 times the sum of their covalent radii plus 0.1 Å, and hollows of different stacking aren't told apart. Wavenumbers are with the slab held still, so by the reduced mass the stretch of a bond to one of its atoms is too low, by up to about half where that atom is much the lighter. The layer is held still too, so the stretch of a heavy atom's bond to one of its light atoms can be several times too low. The layer's copies are spectators, and whatever the equation names is added to them. Every structure has that same count, which stay whole on the slab but are arranged anew, and its energy is taken against the layer alone, as its own search arranged it, which needn't be the lowest way. What is added can squeeze the spectators into the rest of a small cell, which can cost more than on a wide face at this coverage. Only a metal atom that is added, bare or in a complex, may bond to spectators, and not if one of its ligands is their like. Any other bond to one counts as another species, and so as another step. Whether such a layer would form, or last at a process's temperature, isn't tested here. Each reactant and product is at its lowest found, in a cell of its own with the whole layer.", "the_layer_alone_in_rev-vdW-DF2": {"copies_by_their_bonds": {"C to 3 Rh": 8}}, "search": "The learned potential PET-MAD began 18 scans and 40 guesses with the bonds half made, tried tops in 64 further arrangements of the spectators, and refined the lowest. DFT tried 3 of its lowest paths, and a lower one may exist. Moves between sites, of the spectators too, are taken to be faster than the step.", "known_errors": ["Against 15 barriers of small molecules on Ru, Rh, Ir and NiAl, derived from measurements (three are those of functionals that match molecular beams, one of them RPBE), the mean absolute error was 0.41 eV (46% of the mean size) in rev-vdW-DF2, 0.50 (55%) in r²SCAN+rVV10, 0.35 (39%) in optB88-vdW and 0.16 (18%) in RPBE. On average rev-vdW-DF2 put the 7 from the gas 0.56 eV (77%) too low, the 5 splittings on the surface 0.29 eV (31%) too low and the 3 recombinations 0.28 eV (22%) too high. In rev-vdW-DF2, 29 differences between them of over 0.2 eV (0.87 on average) were 58% off, and 86% had the right sign. So rev-vdW-DF2 missed our pass mark (0.2 eV and 25%, with differences under 50% off and 85% right in sign). RPBE met it. Trends between faces are barely tested. No measured case had a halogen, a precursor or a large ligand, or was on Mo or a silicide.", "That check is of clean faces. Among spectators only two values were checked, water's binding among O on Ru and CO's barrier to burning among O on Rh (with 0.44 of a layer, against the measured 0.5), and the mean absolute error was 0.18 eV (20% of the mean size) in rev-vdW-DF2, 0.33 (37%) in r²SCAN+rVV10, 0.18 (21%) in optB88-vdW and 0.27 (30%) in RPBE. These are too few for a pass.", "A lower arrangement may exist. A fragment that is no step's reactant has seldom had such a start.", "Of 161 random states and tops on covered faces, a search twice as long from another seed found one lower by over 0.1 eV for 29 (18%), by 1.12 eV at most, and only a higher one for 25. It found one for 1 of the 2 that had none.", "In 14 random cases with no spin in the narrower cells, VASP's r²SCAN+rVV10 gave the saddles' heights over their two ends within 0.008 eV of this program's on average (1.0% of their mean size), and 0.04 eV at worst."], "outcome": "The top is a saddle that was converged on DFT's forces, with a negative curvature along its mode. DFT relaxations from its two sides gave the structures before and after it. Those could stop at 0.05 eV/Å, so either may be a shelf and no true minimum.", "top_above_the_reactants_eV": {"covered": {"rev-vdW-DF2": 0.68, "r²SCAN+rVV10": 0.68, "optB88-vdW": 0.8, "RPBE": 0.94, "range": "0.26 eV, 34% of their mean size (0.12 eV without RPBE)"}, "clean": {"rev-vdW-DF2": 0.64, "r²SCAN+rVV10": 0.6, "optB88-vdW": 0.75, "RPBE": 0.92}}, "top_above_the_free_molecule_eV": {"covered": {"rev-vdW-DF2": -1.06, "r²SCAN+rVV10": -1.49, "optB88-vdW": -1.06, "RPBE": 1.2, "range": "2.69 eV, 224% of their mean size (0.43 eV without RPBE)", "signs": "differ, but only by RPBE's"}, "clean": {"rev-vdW-DF2": -0.8, "r²SCAN+rVV10": -1.06, "optB88-vdW": -0.75, "RPBE": 0.6}}, "rise_of_the_top_from_the_clean_face_eV": {"rev-vdW-DF2": -0.26, "r²SCAN+rVV10": -0.43, "optB88-vdW": -0.31, "RPBE": 0.6, "range": "1.03 eV, 258% of their mean size (0.17 eV without RPBE)", "signs": "differ, but only by RPBE's"}, "rates": {"about": "By transition-state theory, at kT/h over the highest in free energy of the top and the two sides, with no tunnelling, diffusion or count of equivalent paths. Where two fragments meet, a constant is per site, and is to be multiplied by both coverages. The adsorbate's atoms vibrate harmonically on a rigid slab, with imaginary modes and those under 50 cm⁻¹ raised to that, which understates the entropy of what is loosely bound. They leave out the layer's own vibrations and the entropy of its arrangements. The products apart have no energy here, so no rise to them is counted.", "°C": [200, 300, 400], "forward": {"rev-vdW-DF2_zero_point_change_to_the_top_eV": -0.14, "rev-vdW-DF2_prefactor_over_the_top_at_300_°C_per_s": "2.3e+12", "log10_rate_constant_per_s": {"rev-vdW-DF2": [6.5, 7.6, 8.3], "r²SCAN+rVV10": [6.5, 7.6, 8.3], "optB88-vdW": [5.2, 6.5, 7.4], "RPBE": [3.7, 5.3, 6.3], "range": [2.8, 2.3, 2.0], "range_without_RPBE": [1.3, 1.1, 0.9]}}, "from_the_gas": {"about": "Of an ideal gas that is trapped at every collision, and then either leaves or takes this step, on 15 sites a nm². It assumes a free way to where the path begins, which may be a ready hole in the layer, so the real chance may be orders of magnitude lower.", "collisions_per_site_and_s_at_10_Pa": [9400.0, 8600.0, 7900.0], "log10_chance_per_collision_if_the_way_in_is_free": {"rev-vdW-DF2": [0.0, 0.0, 0.0], "r²SCAN+rVV10": [0.0, 0.0, 0.0], "optB88-vdW": [0.0, 0.0, 0.0], "RPBE": [-18.0, -15.8, -14.2], "range": [18.0, 15.8, 14.2], "range_without_RPBE": [0.0, 0.0, 0.0]}}}, "in_rev-vdW-DF2": {"apart": {"(CH3)3CNH2*": "N to 1 Rh", "H*": "H to 3 Rh"}, "along_the_path": {"before": {"eV_against_the_top_on_the_structures_mesh": -0.67, "parting_C1–H3_Å": 1.12, "bonded": "N to 1 Rh"}, "top": {"eV_against_the_top_on_the_structures_mesh": 0.0, "parting_C1–H3_Å": 1.59, "bonded": "C to 1 Rh; H to 1 Rh; N to 1 Rh"}, "after": {"eV_against_the_top_on_the_structures_mesh": -0.31, "parting_C1–H3_Å": 2.31, "bonded": "C to 1 Rh; H to 3 Rh; N to 1 Rh"}}, "at_the_top": {"bonds_to_the_slab_Å": {"C1–Rh(s)": [2.24], "H3–Rh(s)": [1.66], "N14–Rh(s)": [2.14]}, "own_bonds_Å": {"C1–C5": 1.52, "C5–C6": 1.54, "C5–C10": 1.52, "C5–N14": 1.5}, "bader_charge_e": 0.37, "bader_charges_e": {"C1": -0.14, "C5": 0.32, "C6": 0.01, "C10": 0.01, "N14": -0.94}, "work_function_eV": {"the_layer_alone": 7.17, "with_it": 5.91}, "wavenumbers_cm-1": "911i 94 116 140 165 225 232 242 282 381 388 430 458 515 578 657 744 776 883 907 938 975 1036 1084 1131 1142 1188 1237 1321 1350 1365 1379 1393 1422 1441 1449 1560 1702 2765 2942 2968 2983 3015 3025 3034 3039 3277 3343", "to_the_nearest_spectators_Å": ["H15–O(l) 2.08", "H4–O(l) 2.28", "H16–O(l) 2.74"], "structure_Å": "C1 0.00 0.00 2.24; H2 0.91 0.62 2.23; H3 -1.15 -0.34 1.19; H4 -0.78 0.56 2.77; C5 0.26 -1.34 2.90; C6 0.82 -1.06 4.31; H7 1.72 -0.44 4.26; H8 0.07 -0.54 4.92; H9 1.07 -2.01 4.81; C10 -0.98 -2.21 3.01; H11 -1.36 -2.52 2.01; H12 -1.80 -1.68 3.51; H13 -0.78 -3.15 3.56; N14 1.31 -2.06 2.12; H15 1.40 -3.02 2.49; H16 2.22 -1.61 2.32; Rh(s) -0.08 0.10 0.00; Rh(s) 1.22 -2.16 -0.02; O(l) 1.12 -5.08 2.57; O(l) -2.73 1.74 2.62; O(l) 3.70 0.68 2.53"}}, "notes": ["In RPBE the reactant lies above the free molecule at this structure, so barriers and rates from that state mean little there."], "doubts": ["The barrier to getting through the layer from the gas has no estimate here, and may be what limits this step."], "run_times": ["a search for a fragment's layers with the learned potential PET-MAD (104 atoms): 1,546 s on 16 vCPUs (AMD EPYC).", "anneals by molecular dynamics, and relaxations with a learned potential, and not DFT (80 atoms): 103 s on one shared H100.", "relaxations with a learned potential, and not DFT (80 atoms): 1 s on one shared H100.", "rev-vdW-DF2 relaxation of a slab in our DFT code, 4 runs (80 atoms): 43 to 122 s each on 16 vCPUs (AMD EPYC).", "rev-vdW-DF2 single point on a slab in our DFT code, with a search for lower electronic states, 3 runs (80 to 96 atoms): 28 to 435 s each on 16 vCPUs (AMD EPYC, Intel Xeon).", "a search for a fragment's poses with the learned potential PET-MAD (80 atoms): 501 s on 16 vCPUs (AMD EPYC).", "a search for a step's saddles with the learned potential PET-MAD, 2 runs (80 to 96 atoms): 1,132 to 1,353 s each on 16 vCPUs (AMD EPYC, Intel Xeon).", "a search for a fragment's poses among spectators with the learned potential PET-MAD (96 atoms): 307 s on 16 vCPUs (AMD EPYC).", "rev-vdW-DF2 search for a saddle and its ends in our DFT code, with the learned potential PET-MAD choosing the steps (96 atoms): 987 s on 16 vCPUs (Intel Xeon).", "r²SCAN+rVV10 single point on a slab in our DFT code, with a search for lower electronic states, 2 runs (80 to 96 atoms): 123 to 487 s each on 16 vCPUs (AMD EPYC, Intel Xeon).", "optB88-vdW single point on a slab in our DFT code, with a search for lower electronic states, 2 runs (80 to 96 atoms): 46 to 174 s each on 16 vCPUs (AMD EPYC, Intel Xeon).", "RPBE single point on a slab in our DFT code, with a search for lower electronic states, 2 runs (80 to 96 atoms): 36 to 47 s each on 16 vCPUs (AMD EPYC).", "rev-vdW-DF2 force constants of an adsorbate by finite differences in our DFT code, 3 runs (96 atoms): 586 to 1,222 s each on 16 vCPUs (AMD EPYC, Intel Xeon)."]}